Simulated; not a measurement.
{"formula": "La10Se19", "space_group": "P4_2/n", "property": "point defect", "of": {"defect": "Se vacancy", "site": ["Se", "8g", 0.0708, 0.6145, 0.7492]}, "method": {"name": "r²SCAN+rVV10 supercell at one k-point, searched from several starting structures in PBEsol, corrected for its size, and set against HSE06's band edges", "program": "VASP 6.6.1, with our DFT code for the band edges and the permittivity, and pydefect 0.10.1 for the correction", "known_error": "Seven anion vacancies' levels were 0.6 eV from measured ones on average; formation energies were 0.5 eV off for Schottky and Frenkel pairs, nearly all in halides, and a like calculation of neutral oxygen vacancies was 0.8 eV off."}, "caution": "Some of these results are doubtful; see the notes after them.", "structure": {"origin_choice": 2, "cell": {"a": 9.462, "c": 17.107}, "sites": [["La", "4e", 0.75, 0.25, 0.1153], ["La", "8g", 0.043, 0.1528, 0.3795], ["La", "8g", 0.0543, 0.1482, 0.8964], ["Se", "2a", 0.25, 0.25, 0.25], ["Se", "4e", 0.75, 0.25, 0.4341], ["Se", "8g", 0.028, 0.6786, 0.2504], ["Se", "8g", 0.0486, 0.1522, 0.0736], ["Se", "8g", 0.0525, 0.1488, 0.5631], ["Se", "8g", 0.0708, 0.6145, 0.7492]], "relaxed_in": "r²SCAN+rVV10", "starting_structure": "a calculated one from the Materials Project"}, "values": {"host_band_gap_eV": 1.05, "stable_charges": [2, 0, -2], "further_charges_may_be_stable": true, "transition_levels": [{"charges": "+2/0", "above_valence_band_eV": 0.23, "below_conduction_band_eV": 0.82}, {"charges": "0/-2", "above_valence_band_eV": 0.97, "below_conduction_band_eV": 0.08}], "formation_energy_with_fermi_level_at_valence_band_top_eV": {"+2": 0.21, "+1": 0.67, "0": 0.68, "-1": 1.69, "-2": 2.61}, "formation_energy_with_fermi_level_in_mid_gap_eV": 0.68, "growth_for_these_energies": {"favours_the_defect": "most", "chemical_potentials_from_elements_at_0_K_eV": {"Se": -0.52}, "in_equilibrium_with": ["solid La₂Se₃ (structure by analogy)"]}, "opposite_growth": {"chemical_potentials_from_elements_at_0_K_eV": {"Se": -0.32}, "in_equilibrium_with": ["solid LaSe₂ from the Materials Project"], "adds_to_formation_energy_eV": 0.19}, "capture_of_a_carrier": {"charge_before": 2, "captures": "electron", "zero_phonon_line_eV": 0.59, "relaxation_energy_eV": 0.69, "mean_phonon_energy_meV": 8, "huang_rhys_factor": 84.0, "classical_barrier_to_nonradiative_capture_eV": 0.0, "emission_peak_if_radiative_eV": null, "emission_width_at_300_K_eV": null}}, "ground_state": {"method": "r²SCAN+rVV10", "program": "our DFT code", "energy_above_hull_meV_per_atom": 0, "magnetic_order": "none"}, "notes_on_the_results": {"notes": ["Charges from +2 to −2 were calculated, in a supercell of 58 atoms whose images lie 9.5 Å apart. There, at one mean-value k-point, away from Γ, VASP relaxed 14 defect structures with PBEsol, and then, with r²SCAN+rVV10, the best at each charge that the defect held. A relaxation stops, often at its first step in the second functional, once it is predicted to gain under 4 meV more in the first or 8 meV in the second, and that gain is counted. One that runs out of steps may have up to 50 meV left. The size correction (after Kumagai and Oba) uses a static permittivity of 16 to 29 by axis. Of three sites it is on the one that is lowest at a charge of 0, by 0.62 and 2.42 eV in PBEsol. Its other charges were started only there, and on another site its levels may differ. Of the six sites that Se has, only three were calculated.", "Aligned by the mean electrostatic potential, HSE06's valence-band top lies 0.20 eV below r²SCAN+rVV10's, and its conduction-band bottom 0.06 eV above r²SCAN+rVV10's, whose gap is 0.79 eV with the supercell's settings. Unless it is said below, a deep level stays put while those edges move, so its depth changes by that edge's shift.", "The level (+2/0) takes more than one electron at once (negative U), and there the charge +1 lies 0.23 eV higher. The level (0/−2) takes more than one electron at once, but there the charge −1 lies 0.05 eV higher, so near that a negative U isn't shown.", "At a charge of 0, its 2 nearest Se (at first 2.51 to 2.93 Å away) move by up to 0.4 Å inwards, and its nearest La (at first 3.05 Å away) moves about 0.05 Å inwards. At a charge of +2, its 2 nearest Se (at first 2.51 to 2.93 Å away) move by up to 0.5 Å outwards and 0.1 Å inwards, and its nearest La (at first 3.05 Å away) moves about 0.05 Å inwards, and two Se have formed a bond of 2.52 Å. At a charge of −2, its 2 nearest Se (at first 2.51 to 2.93 Å away) move by 0.2 to 0.4 Å inwards, and its nearest La (at first 3.05 Å away) moves about 0.2 Å inwards, and two Se have formed a bond of 2.88 Å.", "At a charge of +2 the defect can capture an electron from the conduction-band bottom, which frees 0.59 eV. The atoms then move, by 6.0 amu^½ Å in mass-weighted distance, and give 0.69 eV to phonons, which is more than that, so it gives off no light. Of that relaxation, 0.09 eV is the correction for the cell's size, mostly for the ions' polarisation beyond it. The motion and its forces are only those within the cell. By the forces that set off that motion, the phonons' mean energy is 8 meV, and so the Huang–Rhys factor is 84. The two states' parabolas cross 0.00 eV up, which is the classical barrier to capture without light. Any error in HSE06's gap passes into these energies. This capture is at the level (+2/+1), 0.46 eV above the valence-band top and 0.59 eV below the conduction-band bottom. That isn't among the levels above, since the state at a charge of +1 misses being stable by 0.23 eV where it comes nearest. In that state, with one unpaired electron and 68% of the atoms' spin on two Se, its 2 nearest Se (at first 2.51 to 2.93 Å away) move by under 0.05 Å on average, and its nearest La (at first 3.05 Å away) moves about 0.1 Å inwards, and two Se have formed a bond of 2.58 Å. Stiff modes rule the phonons' mean energy, so the Huang–Rhys factor is a lower bound. In our tests in GaN, this method's emission peaks were 0.15 to 0.9 eV too low.", "Much of the conduction-band bottom lies on La, whose 4f levels r²SCAN+rVV10 misplaces, so the defect's levels are less sure than usual. That near the valence-band top, and at so high a charge, (+2/0) may not lie in the gap at all, given the error of the correction for the cell's size. That near the conduction-band bottom, and at so high a charge, (0/−2) may not lie in the gap at all, given the error of the correction for the cell's size.", "A separate search, for the crystal's doping limits, found this defect lower, with a formation energy at the valence-band top of −0.42 eV at a charge of +2, though perhaps on another site. So a stable charge or a level may be missing or wrong here.", "The remaining notes are on the crystal's structure and ground state.", "At its size, the gap in r²SCAN+rVV10 is typically 20 to 40% too narrow, by our tests, and can be under half the real one."]}, "run_times": {"this_property": ["Our DFT code, r²SCAN single point, 2 runs (58 atoms): 16 s (8 k-points) and 30 s (36 k-points) on 16 vCPUs (AMD EPYC).", "Our DFT code, r²SCAN single point with band energies, 6 runs (58 atoms, 18 k-points): from 30 s (bands at 4 k-points) to 71 s (bands at 25 k-points) on 16 vCPUs, summing to 5.2 min.", "Our DFT code, HSE06 single point with band energies (58 atoms, 4 k-points, bands at 2 k-points): 34 min on 32 vCPUs (AMD EPYC).", "Our DFT code, r²SCAN DFPT Γ-point phonons, permittivity and Born charges with their ground state (58 atoms, 18 k-points, further k-points of its own for the field's response): 15 min on 16 vCPUs (AMD EPYC).", "pydefect, finite-size charge corrections, 16 runs: 2 to 3 s each on 4 vCPUs (AMD EPYC), summing to 37 s.", "Its runs, timed or not, include those on the perfect crystal, and any on an element, but not those behind its hull of competing phases."]}}